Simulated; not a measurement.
{"material": "amorphous Ge₃₅Sb₃₅Se₃₀", "family": "selector and phase-change alloys", "design": {"base": "Se", "second": "Ge", "second_percent": 35, "third": "Sb", "third_percent": 35, "fourth": null, "fourth_percent": 0}, "nominal_atomic_percent": {"Ge": 35.0, "Sb": 35.0, "Se": 30.0}, "method": "One cell of this glass, which learned potentials quenched from the melt and DFT then relaxed. One cell's values scatter about the glass's. The melts were cooled under a load, which was chosen to bring six trial glasses near their measured densities. So fast a quench leaves more disorder than a real glass has, and the composition may really crystallise or unmix. VASP then calculated the cells in r²SCAN+rVV10 at one k-point, without spin. A cell counts as relaxed if no force is over 0.15 eV/Å. A learned potential proposes how the ions follow a strain or a field, and directions in which it slides are pinned. That can leave one cell's modulus a fifth too high. The moduli are Voigt's averages, an upper bound. Neighbours are counted within 0.4 Å of the sum of their covalent radii but not across four-membered rings, and their means are over the atoms. The mean bond length averages each kind of bond's median. The formation energy is from the elements' crystals and molecules, whose runs had their own cutoff and k-meshes, with no correction. The electrons' responses are plain r²SCAN's. The spectrum is of independent electrons on a finer mesh, with the empty bands raised by HSE06's shift. Tauc's line is fitted where α is 100,000 to 400,000 per cm. The index is at 1550 nm, from that spectrum alone. The index leaves out the defects' absorption, below the Tauc gap or under 0.25 eV in r²SCAN. A nearly gapless cell's index can be a fifth from the others'.", "check_against_measurements": {"summary": "Against measurements on chalcogenide films and glasses, this method's mean error, and its root-mean-square error in a change, were: density 3% low and 4% (32 cases, and 1 with no value); Young's modulus 14% low and 20% (32 cases); index 7% high and 11% (18 cases); dielectric constant κ 4% high and 24% (8 cases, and 2 with no value); Tauc gap 22% low and 29% (27 cases). Over amorphous materials of all sorts, they were 1% high and 2% for 50 bond lengths, and 1% high and 13% for 53 coordination numbers. Between like materials the Tauc gap did no better than predicting no change. There were too few cases to judge dielectric constant κ. No formation energy or thermal conductivity was compared.", "properties": {"density": {"bar": "met", "least_change_taken_as_resolved": "10%"}, "Young's modulus": {"bar": "missed, with an error in a change of 20%, against a bar of 13% and 44% for predicting no change", "least_change_taken_as_resolved": "22%"}, "refractive index": {"bar": "missed, with an error in a change of 11%, against a bar of 3.5% and 22% for predicting no change", "least_change_taken_as_resolved": "13%"}, "mean bond length": {"bar": "missed, with an error in a change of 2.7% among films, against a bar of 2% and 22% for predicting no change", "least_change_taken_as_resolved": "4%"}, "mean coordination number": {"bar": "missed, with an error in a change of 13% (15% among films), against a bar of 10% and 69% for predicting no change", "least_change_taken_as_resolved": "17%"}}, "failed": {"Tauc gap, between like materials": "an error in a change of 29%, against a bar of 9% and 24% for predicting no change"}}, "atoms_in_the_cell": {"Ge": 34, "Sb": 34, "Se": 29}, "density_g_per_cm3": 5.425, "youngs_modulus_gpa": 39.604, "mean_coordination": 3.196, "mean_bond_length_angstrom": 2.63, "formation_energy_ev_per_atom": -0.006, "bulk_modulus_gpa": 29.51, "shear_modulus_gpa": 15.515, "failures": [], "structure_from_the_learned_potential": {"cubic_cell_side_angstrom": 13.957, "positions_angstrom": {"Ge": [[0.243, 2.596, 1.228], [5.367, 7.555, 8.546], [9.118, 7.036, 13.49], [5.602, 1.305, 7.116], [2.121, 1.789, 13.653], [2.178, 0.544, 5.837], [13.23, 6.732, 5.646], [3.341, 7.2, 1.882], [13.05, 5.135, 3.723], [7.283, 9.465, 11.188], [6.334, 0.269, 2.941], [9.314, 9.331, 12.519], [11.558, 13.48, 8.224], [11.577, 7.412, 9.636], [1.876, 8.088, 11.264], [8.664, 0.042, 7.335], [9.626, 0.745, 1.154], [4.122, 7.347, 10.677], [5.51, 12.464, 4.57], [5.696, 0.533, 13.416], [11.808, 13.651, 0.511], [1.713, 13.304, 13.802], [11.937, 3.708, 0.657], [11.273, 9.66, 10.893], [5.778, 6.564, 1.698], [4.354, 3.841, 9.233], [11.218, 6.489, 7.209], [0.958, 8.428, 4.852], [1.32, 2.32, 11.357], [13.465, 13.147, 12.657], [9.545, 3.221, 1.401], [8.155, 0.766, 13.163], [11.595, 8.438, 4.349], [0.774, 7.67, 13.632]], "Sb": [[8.911, 7.152, 5.99], [13.429, 10.49, 12.304], [4.539, 13.544, 11.169], [8.97, 5.124, 3.779], [6.996, 12.057, 10.593], [1.2, 12.482, 2.375], [7.398, 11.623, 7.756], [7.917, 8.141, 8.988], [11.012, 3.796, 7.174], [6.622, 6.005, 13.171], [0.209, 6.699, 9.638], [1.474, 3.978, 3.167], [4.951, 5.406, 7.054], [7.803, 5.464, 10.014], [9.954, 7.239, 2.113], [12.067, 9.933, 6.758], [11.168, 3.365, 4.333], [5.336, 8.563, 12.721], [9.9, 1.339, 9.366], [1.152, 5.457, 7.229], [4.547, 2.912, 13.917], [11.649, 3.373, 11.94], [13.738, 2.996, 7.717], [5.597, 8.849, 5.04], [1.983, 10.603, 6.071], [10.308, 5.819, 11.355], [10.39, 11.124, 8.807], [9.573, 10.891, 2.321], [3.727, 10.717, 3.727], [9.476, 13.241, 11.388], [13.526, 12.088, 5.451], [1.509, 10.595, 10.303], [7.845, 4.726, 7.192], [4.511, 2.648, 2.818]], "Se": [[3.152, 11.766, 12.585], [3.946, 5.009, 11.264], [12.437, 5.979, 1.476], [0.353, 2.175, 5.268], [11.927, 11.423, 1.345], [10.605, 13.538, 6.023], [13.544, 9.152, 3.03], [2.852, 7.009, 4.248], [2.826, 0.249, 3.42], [4.958, 12.927, 7.013], [7.355, 10.884, 4.865], [8.72, 3.097, 12.91], [2.102, 5.508, 0.737], [4.526, 9.488, 7.498], [8.92, 13.413, 3.033], [8.424, 11.043, 0.01], [13.88, 13.225, 7.806], [2.589, 2.16, 9.315], [7.537, 1.466, 5.794], [5.457, 12.826, 1.144], [6.197, 2.117, 9.304], [7.191, 8.259, 2.533], [2.431, 9.118, 0.817], [13.569, 0.683, 10.792], [0.131, 9.177, 8.316], [13.26, 0.592, 2.28], [0.155, 4.454, 11.467], [5.75, 4.869, 3.406], [3.842, 2.457, 6.087]]}}, "structure_relaxed_by_dft": {"cubic_cell_side_angstrom": 13.966, "positions_angstrom": {"Ge": [[0.177, 2.601, 1.235], [5.269, 7.596, 8.557], [9.304, 6.963, 13.512], [5.61, 1.357, 7.167], [2.073, 1.727, 13.72], [2.153, 0.509, 5.835], [13.183, 6.896, 5.584], [3.426, 6.984, 1.863], [12.98, 5.091, 3.841], [7.323, 9.43, 11.198], [6.413, 0.466, 2.91], [9.379, 9.259, 12.481], [11.55, 13.455, 8.231], [11.53, 7.363, 9.61], [1.871, 8.056, 11.376], [8.694, 0.037, 7.272], [9.635, 0.714, 1.138], [4.118, 7.373, 10.723], [5.513, 12.633, 4.542], [5.704, 0.469, 13.467], [11.785, 13.551, 0.504], [1.673, 13.239, 13.868], [11.898, 3.75, 0.598], [11.285, 9.624, 10.826], [5.838, 6.394, 1.725], [4.256, 3.823, 9.296], [11.206, 6.502, 7.174], [1.166, 8.419, 4.871], [1.247, 2.285, 11.422], [13.45, 13.092, 12.662], [9.607, 3.22, 1.509], [8.131, 0.816, 13.181], [11.881, 8.692, 4.176], [0.815, 7.628, 13.778]], "Sb": [[8.922, 7.378, 6.003], [13.445, 10.448, 12.217], [4.497, 13.473, 11.241], [9.012, 5.6, 3.674], [6.94, 12.019, 10.527], [1.019, 12.505, 2.476], [7.409, 11.581, 7.696], [7.864, 8.037, 9.022], [10.848, 3.814, 7.244], [6.699, 6.155, 13.157], [0.214, 6.847, 9.575], [1.404, 3.942, 3.238], [4.785, 5.408, 7.109], [7.653, 5.31, 9.878], [10.379, 7.607, 2.1], [11.984, 9.793, 6.7], [10.867, 3.504, 4.382], [5.346, 8.675, 12.76], [9.862, 1.314, 9.392], [1.113, 5.501, 7.209], [4.524, 2.835, 13.889], [11.645, 3.335, 11.877], [13.669, 3.098, 7.679], [5.591, 8.903, 4.898], [2.107, 10.66, 6.138], [10.208, 5.699, 11.226], [10.362, 11.088, 8.78], [9.714, 10.746, 2.356], [3.708, 10.838, 3.715], [9.371, 13.246, 11.394], [13.518, 11.964, 5.498], [1.62, 10.563, 10.314], [7.775, 4.883, 6.985], [4.399, 2.623, 2.766]], "Se": [[3.188, 11.685, 12.724], [3.88, 5.02, 11.308], [12.5, 5.972, 1.589], [0.322, 2.165, 5.261], [12.07, 11.341, 1.376], [10.688, 13.617, 5.992], [13.919, 9.233, 2.947], [3.131, 7.006, 4.261], [2.767, 0.229, 3.406], [5.033, 12.993, 7.081], [7.314, 10.978, 4.793], [8.61, 3.194, 13.089], [2.012, 5.427, 0.721], [4.542, 9.668, 7.683], [8.896, 13.317, 2.952], [8.649, 11.034, 13.935], [13.881, 13.136, 7.836], [2.508, 2.123, 9.375], [7.559, 1.587, 5.842], [5.462, 12.834, 1.23], [6.108, 2.086, 9.42], [6.855, 8.384, 2.506], [2.666, 8.983, 0.855], [13.562, 0.621, 10.805], [0.35, 9.213, 8.308], [13.147, 0.616, 2.317], [0.089, 4.429, 11.501], [6.1, 4.596, 3.316], [3.823, 2.433, 6.087]]}}, "run_times": ["melt and quench on a learned NEP in LAMMPS, and an anneal on PET-MAD-S 1.6, 6 runs (97 to 103 atoms): 729 to 1,339 s each on 4 vCPUs (AMD EPYC, Intel Xeon).", "r²SCAN+rVV10 relaxation in VASP, 6 runs (97 to 103 atoms): 430 to 926 s each on 16 vCPUs (AMD EPYC, Intel Xeon).", "r²SCAN response to a field in VASP, with no result, 3 runs: 71 to 5,952 s each on 16 vCPUs (AMD EPYC, Intel Xeon).", "r²SCAN+rVV10 elastic constants in VASP, 6 runs (97 to 103 atoms): 696 to 1,145 s each on 16 vCPUs (AMD EPYC, Intel Xeon).", "HSE06 levels in VASP, 4 runs (97 to 103 atoms): 114 to 230 s each on 16 vCPUs (AMD EPYC, Intel Xeon).", "r²SCAN optical spectrum in VASP, 4 runs (97 to 103 atoms): 300 to 530 s each on 16 vCPUs (AMD EPYC, Intel Xeon).", "r²SCAN response to a field in VASP (97 atoms): 3,789 s on 16 vCPUs (AMD EPYC).", "r²SCAN+rVV10 force constants in VASP (97 atoms): 367 s on 16 vCPUs (Intel Xeon)."]}